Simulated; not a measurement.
{"formula": "Sc2Cu3Al", "space_group": "P6_3/mmc", "property": "optical response and colour of a metal", "method": {"name": "r²SCAN", "program": "dft", "known_error": "In our tests on 21 metals, its reflectance near 633 nm missed the measured one by 4 percentage points in the median, but by 19 to 28 in copper, TiN and AuAl₂, and in an earlier test by 38 in VN."}, "notes": ["The spectrum is that of independent particles, without local fields or spin–orbit coupling. The free electrons' damping isn't calculated, but taken as 0.1 eV. The transitions between bands are smeared by 0.1 eV, and their lifetimes, which would smooth peaks and dips, are left out.", "A reflectance is a flat surface's at normal incidence, and the colour is that of its mirror reflection in daylight. They and ε are means over polarisations. The film is free-standing and has that mean ε, and the sunlight is AM1.5G. The sphere is far smaller than the wavelength, and a value for a range is a mean over photon energy. The dip is the lowest clear local minimum from 390 to 750 nm, and its place is only rough.", "r²SCAN puts the filled d bands of Cu too high, so any transitions from them begin too low, in a true metal by some tenths of an eV.", "The lowest plasmon is taken as the first energy at which ε₁ rises through zero with an ε₂ under 2, or under 5 if that zero is sharp. The strongest peak of energy loss can lie far higher. Over 8 eV ε₁ often grazes zero, so the plasmon can be many eV wide, and another zero could have counted. Its energy hasn't been tested against measurement."], "values": {"unscreened_plasma_energy_of_free_electrons_eV": 4.02, "least_unscreened_plasma_energy_over_polarisations_eV": 3.8, "polarisation_of_plasmon_and_onset": "along c", "lowest_plasmon_eV": 13.87, "interband_onset_eV": null, "reflectance_percent": {"450 nm": 51, "550 nm": 60, "633 nm": 58, "650 nm": 59}, "permittivity_at_633_nm": {"ε1": -4.9, "ε2": 16}, "dip_in_reflectance": {"wavelength_nm": 600, "reflectance_percent": 56}, "interband_ε2": {"0.5 eV": 67, "0.75 eV": 53, "1 eV": 39, "1.25 eV": 25, "1.5 eV": 28, "2 eV": 16, "3 eV": 7.2, "5 eV": 7.4}, "plasmonic_quality_−ε1/ε2_at_633_nm": 0.31, "colour_CIELAB": {"L*": 81, "a*": -5, "b*": 7, "C*": 9}, "sunlight_absorbed_by_an_opaque_piece_percent": 37, "daylight_through_a_10_nm_film_percent": 28, "width_of_hyperbolic_range_eV": 0.0, "absorption_of_a_small_sphere_in_water_um2_per_um3": {"400 to 700 nm": 24, "700 to 1350 nm": 5.1}, "mean_interband_ε2_from_800_to_2500_nm": 41}, "structure": {"cell": {"a": 5.145, "c": 8.072}, "sites": [["Sc", "4f", "1/3", "2/3", 0.0558], ["Cu", "6h", 0.8298, 0.6596, 0.25], ["Al", "2a", 0, 0, 0]], "relaxed_in": "r²SCAN", "starting_structure": "a calculated one from the Alexandria database"}, "ground_state": {"method": "r²SCAN", "program": "dft", "energy_above_hull_meV_per_atom": 2, "magnetic_order": "none"}, "notes_on_the_results": {"notes": ["The free electrons' plasma energy is 4.02 eV (3.8 across c and 4.4 along c). The plasmon is given for light polarised along c, where the crystal conducts best. That polarisation's ε₁ first rises through zero at 3.17 eV, but with an ε₂ of 8.1 that is too damped to count as a plasmon. The lowest zero that is sharp, or has little loss, is the plasmon at 13.87 eV.", "Up to 8 eV, the mean ε₂ of the transitions between bands has a local peak of 8.6 at 5.8 eV. For light polarised along c, the ε₂ of the transitions between bands is already over 1 at 0.3 eV, the lowest energy that is looked at, so no onset is given. A clear window, in which it stays under 1 just above the plasmon, is looked for only where the plasmon lies under 5 eV.", "At 633 nm, depending on the polarisation, it reflects 59% across c and 54% along c, a contrast of 5 points.", "Between 0.5 and 5 eV, a small sphere of it in water absorbs with its most prominent peak at 2.96 eV, where its cross-section for each volume is 42 μm² per μm³ and ε is −2.0 + 7.0i for the polarisation that absorbs most. By 5 eV that cross-section has risen further, to 62. The sphere's plasmon needs ε₁ near −3.5 and a small ε₂.", "From 4.58 eV to 5.44 eV, ε₁ is negative for one polarisation and positive for another, and that is the widest of several such stretches. But to count as hyperbolic it has to be larger in size than ε₂ in both, and no such range is 0.05 eV wide. Within that stretch it comes nearest at 4.97 eV, where ε is −1.2 + 7.6i across c and 1.2 + 7.3i along c."]}, "run_times": {"this_property": ["r²SCAN single point with independent-particle optics (12 atoms, 486 k-points, 161 bands, k·p interpolation between the k-points): 2.0 min on 4 vCPUs (AMD EPYC)."]}}